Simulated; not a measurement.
{"formula": "Na3Li2RuO6", "space_group": "C2/m", "property": "Mössbauer parameters", "of": {"nucleus": "99Ru"}, "method": {"name": "r²SCAN", "program": "dft", "known_error": "In our tests its isomer shifts missed 11 measured ones by 0.06 mm/s on average, of a range of 1.9."}, "notes": ["The parameters are for atoms at rest. Velocities are for the γ ray of 89.4 keV. The coupling is eQVzz, for the excited level's tabulated quadrupole moment Q of +231 mb (Stone, IAEA, INDC(NDS)-0833, 2021).", "The hyperfine field rests on the calculated magnetic order, leaves out its orbital and dipolar parts, which can be as large, and isn't given as a value. In our tests on two oxides, with parallel spins, it was 0.9 and 2.9 times the measured one.", "The isomer shift is against Ru metal, from the density at the nucleus by a straight line that is fitted to the measured shifts of 11 sites. Four of those are complex ions, which we calculated in salts of our own choice. We haven't compared this nucleus's calculated couplings with measured ones.", "The gradients are those of the magnetic state, whose order, uneven filling of the orbitals or slight distortion can give a site a gradient or an asymmetry that the structure's symmetry forbids.", "The gradient at Ru depends on how its open d shell is filled, which spin–orbit coupling, left out here, can change. In our tests on four salts of Fe with nearly degenerate d orbitals, the splittings were mostly 1.6 to 3 times too large.", "The remaining notes are on the crystal's structure and ground state.", "Without a U, r²SCAN can turn an insulating oxide or halide with moments into a metal.", "r²SCAN can give a metal moments that are too large, or that the real one lacks, and can choose the wrong order."], "caution": "The crystal's structure or ground state is in some doubt; see the notes after the results.", "values": {"sites": {"Ru": {"isomer_shift_mm_per_s": 0.54, "quadrupole_coupling_mm_per_s": -0.32, "Vzz_1e21_V_per_m2": -4.12, "asymmetry": 0.73, "Vzz_axis": "at 73° to its shortest bond (to O)", "contact_hyperfine_field_T": null}}}, "structure": {"cell": {"a": 5.216, "b": 9.043, "c": 5.484, "beta": 108.36}, "sites": [["Na", "2a", 0, 0, 0], ["Na", "4g", 0, 0.3224, 0], ["Li", "4h", 0, 0.1693, 0.5], ["Ru", "2d", 0, 0.5, 0.5], ["O", "4i", 0.2727, 0, 0.7058], ["O", "8j", 0.2197, 0.349, 0.7057]], "relaxed_in": "r²SCAN", "starting_structure": "a calculated one from the Alexandria database"}, "ground_state": {"method": "r²SCAN", "program": "dft", "energy_above_hull_meV_per_atom": 25, "magnetic_order": "ferromagnetic"}, "notes_on_the_results": {"notes": ["At Ru the calculation gives a contact hyperfine field of −19.9 T, counted as positive along the crystal's net spin moment.", "By Löwdin's projections, Ru's d orbitals hold 5.86 electrons, and dxy + dx²−y² − (dxz + dyz)/2 − dz² is −0.14, with z along the axis of Vzz. These counts move charge from anions to cations, so they compare only between sites with like neighbours, and to about 0.03 electron. A positive imbalance makes Vzz more positive, but uneven p orbitals, which aren't counted, often outweigh it.", "The remaining notes are on the crystal's structure and ground state.", "The ground state's Fermi level lies about 0.5 eV above a gap of about 0.3 eV, with 1 electron between them for every 12 atoms.", "The ground state leaves out spin–orbit coupling, which is strong on Ru, and can change or remove the moments, and with them the order and any gap."]}, "run_times": {"this_property": ["r²SCAN single point with electric field gradients, 2 runs (12 atoms, spin-polarised): 45 s (800 k-points) and 92 s (1,470 k-points) on 16 vCPUs (Intel Xeon).", "r²SCAN single point (12 atoms, 800 k-points, spin-polarised): 56 s on 16 vCPUs (Intel Xeon).", "Together these used 51 vCPU-minutes."]}}